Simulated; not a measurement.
{"formula": "CaV4O9", "space_group": "P4/n", "property": "core-level shift in X-ray photoemission", "of": {"line": "Ca 2p", "reference": "calcium, in space group 225"}, "method": {"name": "r²SCAN without a U or spin–orbit coupling, with a core electron taken out of one atom in a supercell of 56 atoms, and the valence electrons relaxed (ΔSCF). Our own script subtracts the reference crystal's result", "program": "VASP 6.6.1, with our DFT code and pydefect 0.10.1 for a charged supercell's images", "known_error": "Our only tests on magnets were ten lines of Fe, Co, Ni, NiO, Co₃Sn₂S₂, CuBi₂O₄ and VN (to which r²SCAN gives moments), of which divalent Cu's lay 1.5 eV below the measured one, and the others from 0.7 below to 0.4 above, while in ionic oxides without moments most lines were about 1 eV too high."}, "notes": ["The hole leaves the supercell charged. The screening part includes a correction of +0.54 eV for its periodic images, with the electrons' permittivity of 4.2 to 4.3 that our DFT code gives in PBEsol+U.", "Counted from the valence band's top, as the known error's measurements of such crystals are too, a shift tells as much of that top as of the atom's charge. Counted from the Fermi level, as most spectra are, the line would lie higher by up to that top's real distance from the conduction band. The top is r²SCAN's, whose error differs between kinds of state, so a small shift between two crystals with unlike tops may be the functional's.", "A positive shift is a higher binding energy than the reference's. The initial-state part is from the level's depth in the ground state, and the screening part is positive where the hole is screened less well than in the reference. Satellites, vibrations and surfaces are left out.", "The level's depth is from the crystal's own cell, and the screening part from two runs of the supercell with the same settings, with the hole and without. There the hole's atom is a species of its own, and the others may have softer PAW files.", "The reference was calculated at its measured structure.", "The remaining notes are on the crystal's structure and ground state.", "r²SCAN+U can choose the wrong magnetic order, or give one to a crystal that really has none.", "A U can give moments to a compound with one d electron that really has none, as it does the metal SrVO₃, and VO₂, whose ions really pair."], "caution": "The crystal's structure or ground state is in some doubt; see the notes after the results.", "structure": {"origin_choice": 2, "cell": {"a": 8.303, "c": 5.007}, "sites": [["Ca", "2c", 0.25, 0.25, 0.3361], ["V", "8g", 0.0367, 0.6589, 0.1306], ["O", "2a", 0.25, 0.75, 0], ["O", "8g", 0.0002, 0.3227, 0.5552], ["O", "8g", 0.0434, 0.1431, 0.0334]], "relaxed_in": "r²SCAN+U (U = 1 eV on V)", "starting_structure": "a measured one from the Crystallography Open Database"}, "values": {"binding_energy_from_the_valence_band_top_eV": 346.06, "binding_energy_shift_eV": -0.14, "initial_state_part_eV": -2.81, "screening_part_eV": 2.67, "counted_from": "the valence band's top", "reference_counted_from": "the Fermi level"}, "ground_state": {"method": "r²SCAN+U", "program": "our DFT code", "energy_above_hull_meV_per_atom": 6, "magnetic_order": "antiferromagnetic", "kind_of_order_is_decided_in_this_method": false}, "notes_on_the_results": {"notes": ["The spins were started in the crystal's antiferromagnetic order, but without its U. The reference, calcium, is calculated with no moments allowed, so any shift includes what the moments themselves do.", "The remaining notes are on the crystal's structure and ground state.", "Learned potentials relaxed some other structures of this formula and put them higher, and DFT didn't calculate them, so one may still be lower.", "The magnetic order is undecided, since the lowest states are too close to rank with confidence."]}, "run_times": {"this_property": ["Our DFT code, PBEsol+U DFPT permittivity and Born charges with their ground state (56 atoms, 36 k-points, 144-point k-mesh for the field's response in a reduced basis, spin-polarised): 11 min on 32 vCPUs (AMD EPYC).", "pydefect, image-charge correction: 1 s on 4 vCPUs (Intel Xeon).", "Its runs, timed or not, include those on its reference."]}}